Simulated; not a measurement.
{"formula": "Sn3(PO4)2", "space_group": "P2_1/c", "property": "orbital make-up of the electronic states", "method": {"name": "r²SCAN, with Löwdin's projections of the states", "program": "our DFT code", "known_error": "In our tests on 61 crystals, our DFT code and VASP agreed within 0.05 eV on a centre and 1 point on a share nine times in ten, but another choice of orbitals often changes a share by 10 to 60% of itself, and typically moves a centre by 0.1 eV, or by 0.3 for an early metal's d and 0.7 for a metal's p."}, "notes": ["Our DFT code projects the states on free atoms' orbitals, made orthogonal by Löwdin's method, and our own script averages over energy, so counts and shares are approximate.", "A shell's centre is the mean energy of the middle 80% of its filled states, over all its element's atoms, and its marks are the means around their 10% and 90% points. Its count includes its share of the bonds, so a formally empty shell has one too.", "What a shell has below the lowest energy that is counted, as in the 2s bands of N, O and F, is left out, so its count can be short.", "Energies are from the valence-band top, and states are counted down to −12 eV, or −17 for Sn 5s. A shell may have gaps between its marks, so its centre is a mean and needn't be a level. Weight in a distant band can pull a mark far out, and the centre too.", "The shares of the highest filled and the lowest empty state are means over any states that are degenerate with them. Those within 0.3 eV can differ, since a flatter band nearby can outweigh that state.", "The rest of the states lies in shells that aren't named, such as most elements' outer s, or in no orbital, as between the atoms.", "These states are calculated without spin–orbit coupling, which would split Sn 5p.", "The remaining notes are on the crystal's structure and ground state.", "The gap in r²SCAN is typically 20 to 30% too narrow, by our tests."], "values": {"filled_shells": {"Sn 5s": {"electrons_per_atom": 1.7, "centre_eV": -3.4, "lower_mark_eV": -8.5, "upper_mark_eV": -0.3}, "Sn 5p": {"electrons_per_atom": 1.1, "centre_eV": -3.11, "lower_mark_eV": -7.1, "upper_mark_eV": -0.4}, "P 3p": {"electrons_per_atom": 1.1, "centre_eV": -5.91, "lower_mark_eV": -7.6, "upper_mark_eV": -3.6}, "O 2p": {"electrons_per_atom": 5.0, "centre_eV": -3.75, "lower_mark_eV": -7.5, "upper_mark_eV": -1.5}}, "shares_within_0.3_eV_of_the_valence_band_top_percent": {"Sn 5s": 43, "O 2p": 35, "Sn 5p": 19, "P 3p": 1, "the rest": 3}, "shares_within_0.3_eV_of_the_conduction_band_bottom_percent": {"Sn 5p": 75, "O 2p": 7, "Sn 5s": 2, "P 3p": 1, "the rest": 15}, "shares_of_the_highest_filled_state_percent": {"Sn 5s": 43, "O 2p": 36, "Sn 5p": 19, "the rest": 2}, "shares_of_the_lowest_empty_state_percent": {"Sn 5p": 75, "O 2p": 6, "Sn 5s": 2, "P 3p": 1, "the rest": 16}}, "structure": {"cell": {"a": 11.161, "b": 4.864, "c": 16.607, "beta": 93.48}, "sites": [["Sn", "4e", 0.0242, 0.2188, 0.3654], ["Sn", "4e", 0.3021, 0.7535, 0.7849], ["Sn", "4e", 0.3563, 0.1278, 0.5368], ["P", "4e", 0.1493, 0.694, 0.4753], ["P", "4e", 0.4775, 0.2197, 0.8515], ["O", "4e", 0.0529, 0.6722, 0.9178], ["O", "4e", 0.1241, 0.7353, 0.5644], ["O", "4e", 0.1505, 0.1165, 0.9542], ["O", "4e", 0.2751, 0.6872, 0.9623], ["O", "4e", 0.3713, 0.1473, 0.3031], ["O", "4e", 0.4, 0.7053, 0.179], ["O", "4e", 0.4556, 0.5917, 0.3513], ["O", "4e", 0.4858, 0.1703, 0.4403]], "relaxed_in": "r²SCAN", "starting_structure": "a measured one from the Crystallography Open Database"}, "ground_state": {"method": "r²SCAN", "program": "our DFT code", "energy_above_hull_meV_per_atom": 0, "magnetic_order": "none"}, "notes_on_the_results": {"notes": ["The remaining notes are on the crystal's structure and ground state.", "An estimate puts this formula's other structure higher. It rests on a stored DFT result in our DFT code's r²SCAN+rVV10, shifted by a fit to the scale of our DFT code's r²SCAN. Only the shift depends on a structure that a learned potential relaxed."]}, "run_times": {"this_property": ["Our DFT code, r²SCAN single point with density of states (52 atoms, 45 k-points, 240-point k-mesh for the density of states): 3.6 min on 16 vCPUs (AMD EPYC)."]}}